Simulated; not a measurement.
{"formula": "Ta6CrGa2", "space_group": "P-62m", "property": "relaxed structure and formation energy", "method": {"name": "r²SCAN", "program": "dft", "known_error": "On alloys and other crystals with few anions or none in our tests, it missed measured formation enthalpies by 0.05 eV per atom and volumes by 1.5% on average. Its competing phases and elements may have used any of our builds. Put on one zero, their energies agreed within 0.13 meV per atom in nine of ten, but about one magnetic run in fifty ended in another state."}, "notes": ["A learned potential took the relaxation's first steps, and DFT finished it. No distortion of lower symmetry was looked for, except any that an order of spins or orbitals brings, so the crystal may be unstable against one.", "The values with spin–orbit coupling rest on a further run, with no atom moved. All the others leave it out.", "The hull is built from a list of measured and predicted phases of these elements, in the same method. Most of those were relaxed by a learned potential and then loosely by DFT, which in a few left the potential's cell as it was.", "In our tests the cohesive energies of 22 transition metals missed by 0.4 eV per atom on average, and a compound carries its elements' errors in proportion.", "The states at the Fermi level are averaged over about 0.1 eV.", "A label such as Ta1 counts that element's sites, in the structure's order.", "The formation energy is relative to bcc Ta, antiferromagnetic bcc Cr and α-Ga.", "Our list of phases has no other structure of this formula, so none was compared.", "r²SCAN puts the magnetic metals Cr, Fe and Co too low in energy beside many of their compounds, so one that has been made can seem unstable, most of all where that element is among its competing phases. In our tests, the formation energies of CoSb, Co₂P, Zr₂Co, HfCo₂, FeGe, FeSi and Cr₃Si lay about 0.1 to 0.2 eV per atom above measured ones, but those of Pt's alloys with Cr or Fe (CrPt₃, FePt, FePt₃ and Fe₃Pt) lay about as far below."], "values": {"formation_energy_eV_per_atom": -0.11, "energy_above_hull_meV_per_atom": 98, "cohesive_energy_eV_per_atom": 6.43, "band_gap_eV": 0.0, "states_at_fermi_level_per_eV_per_atom": 0.75, "unenhanced_sommerfeld_coefficient_mJ_per_K2_per_mol_of_atoms": 1.76, "density_g_per_cm3": 14.12, "volume_Å3_per_atom": 16.69, "magnetic_order": "none", "formation_energy_with_spin_orbit_eV_per_atom": -0.117, "band_gap_with_spin_orbit_eV": 0.0, "states_at_fermi_level_with_spin_orbit_per_eV_per_atom": 0.83, "dimensions_of_bonding": 3, "is_polar": false, "nearest_neighbours_Å": {"Ta–Cr": 2.49, "Ta–Ga": 2.76}, "neighbours": {"Ta1": "4 Ga at 2.76 Å, 1 Cr at 2.93 Å and 8 Ta (2 at 2.98, 4 at 3.04 and 2 at 3.21 Å)", "Ta2": "2 Cr at 2.49 Å (80° apart), 2 Ga at 2.76 Å and 10 Ta at 2.98 to 3.29 Å", "Cr": "9 Ta (6 at 2.49 and 3 at 2.93 Å)", "Ga": "9 Ta at 2.76 Å and 2 Ga at 3.21 Å"}, "shortest_distances_of_other_pairs_Å": {"Cr–Cr": 3.21}, "lowest_mixture_of_other_formulas": [{"formula": "Ta2Ga", "space_group": "I4/mcm", "share_of_atoms": 0.667, "formation_energy_eV_per_atom": -0.308, "structure_is_from": "OQMD"}, {"formula": "Ta", "space_group": "P-42_1m", "share_of_atoms": 0.222, "formation_energy_eV_per_atom": -0.01, "lies_below_the_elements_reference": true, "structure_is_from": "the Materials Project"}, {"formula": "Cr", "share_of_atoms": 0.111}], "energy_above_that_mixture_meV_per_atom": 98}, "structure": {"cell": {"a": 7.345, "c": 3.214}, "sites": [["Ta", "3f", 0.3994, 0, 0], ["Ta", "3g", 0.7414, 0, 0.5], ["Cr", "1a", 0, 0, 0], ["Ga", "2d", "1/3", "2/3", 0.5]], "relaxed_in": "r²SCAN", "before_relaxation": {"source": "a calculated one from the Alexandria database", "space_group": "P-62m", "cell": {"a": 7.399, "c": 3.224}, "sites": [["Ta", "3f", 0.3977, 0, 0], ["Ta", "3g", 0.7411, 0, 0.5], ["Cr", "1a", 0, 0, 0], ["Ga", "2d", "1/3", "2/3", 0.5]]}}, "notes_on_the_results": {"notes": ["No lower state came from starting with parallel or opposed spins."]}, "run_times": {"relaxation_and_ground_state": ["The learned potential PET-OMat, first guess at the structure, which DFT may not use (9 atoms): 9 s on 4 vCPUs (AMD EPYC).", "r²SCAN single point, 15 runs: from 10 s (9 atoms, 275 k-points, light settings) to 56 s (18 atoms, 150 k-points, spin-polarised, light settings) on 4 vCPUs (Intel Xeon), summing to 6.4 min.", "r²SCAN single point, 5 runs (spin-polarised, light settings): from 38 s (18 atoms, 216 k-points) to 3.8 min (36 atoms, 144 k-points) on 16 vCPUs (Intel Xeon), summing to 7.8 min.", "r²SCAN relaxation (9 atoms, 300 k-points, 6 steps): 43 s on 4 vCPUs (Intel Xeon).", "r²SCAN relaxation, 3 runs (9 atoms): from 10 s (735 k-points, 7 steps) to 55 s (275 k-points, spin-polarised, 9 steps) on 16 vCPUs, summing to 1.8 min.", "r²SCAN single point, 2 runs (18 atoms, spin-polarised, light settings): 85 s (150 k-points) and 3.0 min (216 k-points) on 16 vCPUs (Intel Xeon).", "r²SCAN single point with band energies (9 atoms, 324 k-points, bands at 144 k-points): 38 s on 4 vCPUs (Intel Xeon).", "r²SCAN single point with density of states (9 atoms, 144 k-points, 1,152-point k-mesh for the density of states): 30 s on 4 vCPUs (Intel Xeon).", "r²SCAN+SOC single point with density of states (9 atoms, 144 k-points, 1,152-point k-mesh for the density of states): 31 s on 16 vCPUs (Intel Xeon).", "Together these used 4.4 vCPU-hours."]}}